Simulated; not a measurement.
{"formula": "ScPt2Si2", "space_group": "P4/nmm", "property": "plasma frequency and Fermi velocity", "method": {"name": "r²SCAN", "program": "The DFT code and BoltzTraP2 26.3.1", "known_error": "In our tests on 28 metals, its plasma frequencies missed the measured ones by 13% in the median and were mostly too high, most of all in the magnets Fe and FeSn, at 1.7 and 2.6 times the measured."}, "notes": ["BoltzTraP2 interpolated the bands from 819 irreducible k-points. The sums over the Fermi surface are at 300 K, without spin–orbit coupling. The plasma frequency is Drude's, unscreened. All electrons are taken to have one mean free path λ, which isn't calculated. Correlations that make electrons heavier are left out."], "values": {"plasma_frequency_eV": 3.98, "rms_fermi_velocity_1e5_m_per_s": 4.16, "resistivity_times_mean_free_path_1e-16_ohm_m2": 15.5, "lowest_plasma_frequency_eV": 3.78, "highest_plasma_frequency_eV": 4.35, "resistivity_times_mean_free_path_along_best_axis_1e-16_ohm_m2": 14.0, "resistivity_times_mean_free_path_along_worst_axis_1e-16_ohm_m2": 16.3}, "structure": {"origin_choice": 2, "cell": {"a": 3.913, "c": 10.544}, "sites": [["Sc", "2c", 0.25, 0.25, 0.2349], ["Pt", "2a", 0.75, 0.25, 0], ["Pt", "2c", 0.25, 0.25, 0.6361], ["Si", "2b", 0.75, 0.25, 0.5], ["Si", "2c", 0.25, 0.25, 0.8569]], "relaxed_in": "r²SCAN", "starting_structure": "a calculated one from the Alexandria database"}, "ground_state": {"method": "r²SCAN", "program": "dft", "energy_above_hull_meV_per_atom": 30, "magnetic_order": "none"}, "notes_on_the_results": {"notes": ["The plasma frequency is 3.78 eV in the ab plane and 4.35 along c, with a root mean square of 3.98. On their own k-mesh, these sums have 0.57 states per eV and atom at the Fermi level.", "The resistivity times λ is 16.3 × 10⁻¹⁶ Ω m² in the ab plane and 14.0 along c, with a harmonic mean of 15.5."]}, "run_times": {"this_property": ["r²SCAN single point with band energies (10 atoms, 294 k-points, bands at 56 k-points): 16 s on 4 vCPUs (AMD EPYC).", "r²SCAN single point with band energies, 6 runs (10 atoms, 294 k-points): from 8 s (bands at 140 k-points) to 18 s (bands at 819 k-points) on 16 vCPUs (AMD EPYC), summing to 73 s.", "BoltzTraP2, band interpolation and Boltzmann transport, 4 runs (10 atoms, 6 bands): from 5 s (56 irreducible k-points) to 6 s (819 irreducible k-points) on 4 vCPUs (AMD EPYC), summing to 22 s.", "Together these used 22 vCPU-minutes."]}}